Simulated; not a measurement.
{"formula": "Sc2Zn3Ge", "space_group": "Pmm2", "property": "electric field gradients and quadrupole couplings", "method": {"name": "r²SCAN", "program": "dft", "known_error": "In our tests on 74 crystals, none a known magnet or with a U, 83 quadrupole couplings lay typically 10% from the measured ones, but small ones can be far off, and in four salts with nearly degenerate d orbitals Fe's Mössbauer splittings were mostly 1.6 to 3 times too large."}, "notes": ["The gradients are for atoms at rest. Vzz is the tensor's principal value of largest size. A coupling is the size of eQVzz/h, for the isotope's tabulated quadrupole moment Q (Stone, IAEA, INDC(NDS)-0833, 2021). A site's number counts its element's sites in the structure's order.", "The gradients are those of the magnetic state, whose order, uneven filling of the orbitals or slight distortion can give a site a gradient or an asymmetry that the structure's symmetry forbids. Where it makes a site's atoms differ, the largest is given. An NQR line leaves out the hyperfine field of that order, which would split it."], "caution": "Some of these results are doubtful; see the notes after them.", "structure": {"cell": {"a": 3.267, "b": 4.271, "c": 7.369}, "sites": [["Sc", "1a", 0, 0, 0], ["Sc", "1b", 0, 0.5, 0.4888], ["Zn", "1c", 0.5, 0, 0.3361], ["Zn", "1c", 0.5, 0, 0.6659], ["Zn", "1d", 0.5, 0.5, 0.8198], ["Ge", "1d", 0.5, 0.5, 0.1575]], "relaxed_in": "r²SCAN", "starting_structure": "a calculated one from the Alexandria database"}, "values": {"sites": {"Sc1": {"Vzz_1e21_V_per_m2": -1.95, "asymmetry": 0.41, "Vzz_axis": "along a (towards a neighbouring Sc)", "isotope": "45Sc", "quadrupole_coupling_size_MHz": 10.3, "highest_NQR_line_MHz": 2.18}, "Sc2": {"Vzz_1e21_V_per_m2": -2.24, "asymmetry": 0.27, "Vzz_axis": "along a", "isotope": "45Sc", "quadrupole_coupling_size_MHz": 11.9, "highest_NQR_line_MHz": 2.54}, "Zn1": {"Vzz_1e21_V_per_m2": -2.99, "asymmetry": 0.58, "isotope": "67Zn", "quadrupole_coupling_size_MHz": 8.83, "highest_NQR_line_MHz": 2.5}, "Zn2": {"Vzz_1e21_V_per_m2": 7.64, "asymmetry": 0.13, "isotope": "67Zn", "quadrupole_coupling_size_MHz": 22.5, "highest_NQR_line_MHz": 6.74}, "Zn3": {"Vzz_1e21_V_per_m2": 5.85, "asymmetry": 0.85, "isotope": "67Zn", "quadrupole_coupling_size_MHz": 17.3, "highest_NQR_line_MHz": 4.68}, "Ge": {"Vzz_1e21_V_per_m2": 7.04, "asymmetry": 0.28, "isotope": "73Ge", "quadrupole_coupling_size_MHz": 33.4, "highest_NQR_line_MHz": 5.53}}}, "ground_state": {"method": "r²SCAN", "program": "dft", "energy_above_hull_meV_per_atom": 78, "magnetic_order": "ferromagnetic", "kind_of_order_is_decided_in_this_method": false}, "notes_on_the_results": {"notes": ["At Zn1, Zn2, Zn3 and Ge, a coarser mesh of k-points may change the gradient by up to a quarter, or by 0.04 × 10²¹ V/m² where it is small.", "Where the asymmetry is near 1, Vzz's sign and axis say little.", "The remaining notes are on the crystal's structure and ground state.", "Another structure of this formula, one from Alexandria in space group Fmmm, lies 29 meV per atom below the crystal.", "The magnetic order is undecided, since the lowest states are too close to rank with confidence. DFT often gives a metal weak moments that the real one lacks, so this one's may not be real."]}, "run_times": {"this_property": ["r²SCAN single point with electric field gradients, 2 runs (6 atoms, spin-polarised): 72 s (3,744 k-points) and 81 s (1,848 k-points) on 16 vCPUs."]}}